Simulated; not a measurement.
{"formula": "K2Ca(TeO3)2", "space_group": "R-3m", "property": "Bader charges", "method": {"name": "r²SCAN, with Bader's analysis of the density", "program": "our DFT code", "known_error": "In our tests on over 100 crystals, our DFT code's and VASP's mean charges of an element differed by 0.01 e in the median, and by about 0.3 e at most, in perchlorates, where our DFT code's match a calculation with all the electrons."}, "notes": ["A Bader charge is not an oxidation state: in a salt it's usually smaller, and in an alloy it also counts how the atoms share the space.", "Our own script averages the atoms' charges, and gives any maximum of the density on a bond between two like atoms of a non-metal or metalloid to those atoms.", "The values leave out spin–orbit coupling.", "The remaining notes are on the crystal's structure and ground state.", "The gap in r²SCAN is typically 20 to 30% too narrow, by our tests."], "structure": {"cell": {"a": 6.043, "c": 19.194}, "sites": [["K", "6c", 0, 0, 0.1874], ["Ca", "3a", 0, 0, 0], ["Te", "6c", 0, 0, 0.3718], ["O", "18h", 0.1609, 0.8391, 0.587]], "relaxed_in": "r²SCAN", "starting_structure": "a calculated one, made by putting other elements into a structure from the Materials Project or the Crystallography Open Database and relaxing it with the learned potential PET-OMat"}, "values": {"mean_charges_e": {"K": 0.88, "Ca": 1.62, "Te": 2.16, "O": -1.28}, "mean_basin_volumes_Å3": {"K": 20.3, "Ca": 11.7, "Te": 20.5, "O": 18.2}}, "ground_state": {"method": "r²SCAN", "program": "our DFT code", "energy_above_hull_meV_per_atom": 32, "magnetic_order": "none"}, "run_times": {"this_property": ["Our DFT code, r²SCAN single point with Bader charges (11 atoms, 200 k-points): 16 s on 4 vCPUs (Intel Xeon)."]}}